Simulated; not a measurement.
{"formula": "K3Ca2NpSe6", "space_group": "C2/m", "property": "Bader charges", "method": {"name": "r²SCAN+rVV10, with Bader's analysis of the density", "program": "our DFT code", "known_error": "In our tests on over 100 crystals, our DFT code's and VASP's mean charges of an element differed by 0.01 e in the median, and by about 0.3 e at most, in perchlorates, where our DFT code's match a calculation with all the electrons."}, "notes": ["A Bader charge is not an oxidation state: in a salt it's usually smaller, and in an alloy it also counts how the atoms share the space.", "Our own script averages the atoms' charges, and gives any maximum of the density on a bond between two like atoms of a non-metal or metalloid to those atoms.", "The values leave out spin–orbit coupling.", "The remaining notes are on the crystal's structure and ground state.", "A partly filled 5f shell has several states in r²SCAN, and a calculation can end in one that is up to 0.1 eV per atom above the lowest, with another gap and another ranking of the magnetic orders.", "The ground state's moments on neptunium are the spins alone, without the orbital moments that spin–orbit coupling brings. The real moments on neptunium, and their order, may be quite different, or they may vanish.", "r²SCAN puts the filled 5f levels of neptunium too high and the empty ones too low, so the real gap may be much wider than r²SCAN's.", "r²SCAN+rVV10 can choose the wrong magnetic order, or give one to a crystal that really has none."], "values": {"mean_charges_e": {"K": 0.8, "Ca": 1.5, "Np": 1.92, "Se": -1.22}, "mean_basin_volumes_Å3": {"K": 21.5, "Ca": 14.0, "Np": 19.6, "Se": 39.4}}, "structure": {"cell": {"a": 7.295, "b": 12.642, "c": 7.943, "beta": 107.83}, "sites": [["K", "2a", 0, 0, 0], ["K", "4g", 0, 0.3277, 0], ["Ca", "4h", 0, 0.1663, 0.5], ["Np", "2d", 0, 0.5, 0.5], ["Se", "4i", 0.2575, 0, 0.7096], ["Se", "8j", 0.2265, 0.3428, 0.7084]], "relaxed_in": "r²SCAN+rVV10", "starting_structure": "a calculated one from the Alexandria database"}, "ground_state": {"method": "r²SCAN+rVV10", "program": "our DFT code", "energy_above_hull_meV_per_atom": 24, "magnetic_order": "antiferromagnetic"}, "run_times": {"this_property": ["Our DFT code, r²SCAN+rVV10 single point with Bader charges (24 atoms, 75 k-points, spin-polarised): 2.0 min on 16 vCPUs (AMD EPYC)."]}}